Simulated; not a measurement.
{"formula": "NiP2", "space_group": "C2/c", "property": "Bader charges", "method": {"name": "r²SCAN, with Bader's analysis of the density", "program": "our DFT code", "known_error": "In our tests on over 100 crystals, our DFT code's and VASP's mean charges of an element differed by 0.01 e in the median, and by about 0.3 e at most, in perchlorates, where our DFT code's match a calculation with all the electrons."}, "notes": ["A Bader charge is not an oxidation state: in a salt it's usually smaller, and in an alloy it also counts how the atoms share the space.", "Our own script averages the atoms' charges, and gives any maximum of the density on a bond between two like atoms of a non-metal or metalloid to those atoms.", "The remaining notes are on the crystal's structure and ground state.", "A real form can lie above another if it is made at high pressure or temperature. DFT can also misrank two forms, as r²SCAN puts rutile above anatase, and hcp Co above bcc."], "caution": "The crystal's structure or ground state is in some doubt; see the notes after the results.", "structure": {"cell": {"a": 6.472, "b": 5.574, "c": 5.596, "beta": 119.16}, "sites": [["Ni", "4c", 0.25, 0.25, 0], ["P", "8f", 0.1953, 0.115, 0.3332]], "relaxed_in": "r²SCAN", "starting_structure": "a measured one from the Crystallography Open Database"}, "values": {"mean_charges_e": {"Ni": 0.19, "P": -0.09}, "mean_basin_volumes_Å3": {"Ni": 12.4, "P": 15.8}}, "ground_state": {"method": "r²SCAN", "program": "our DFT code", "energy_above_hull_meV_per_atom": 20, "magnetic_order": "none"}, "notes_on_the_results": {"notes": ["The remaining notes are on the crystal's structure and ground state.", "The crystal lies 20 meV per atom above another structure of this formula, one built by analogy with a form of CoP₂, in space group Pnnm.", "In r²SCAN, a gap as narrow as this crystal's is often half the real one, or less."]}, "run_times": {"this_property": ["Our DFT code, r²SCAN single point with Bader charges (6 atoms, 441 k-points): 18 s on 4 vCPUs (AMD EPYC)."]}}